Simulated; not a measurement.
{"formula": "PtInSb", "space_group": "P4/nmm", "property": "plasma frequency and Fermi velocity", "method": {"name": "r²SCAN", "program": "The DFT code and BoltzTraP2 26.3.1", "known_error": "In our tests on 28 metals, its plasma frequencies missed the measured ones by 13% in the median and were mostly too high, most of all in the magnets Fe and FeSn, at 1.7 and 2.6 times the measured."}, "notes": ["BoltzTraP2 interpolated the bands from 904 irreducible k-points. The sums over the Fermi surface are at 300 K, without spin–orbit coupling. The plasma frequency is Drude's, unscreened. All electrons are taken to have one mean free path λ, which isn't calculated. Correlations that make electrons heavier are left out."], "structure": {"origin_choice": 2, "cell": {"a": 4.602, "c": 6.433}, "sites": [["Pt", "2c", 0.25, 0.25, 0.2518], ["In", "2a", 0.75, 0.25, 0], ["Sb", "2b", 0.75, 0.25, 0.5]], "relaxed_in": "r²SCAN", "starting_structure": "a calculated one from the Alexandria database"}, "values": {"plasma_frequency_eV": 5.47, "rms_fermi_velocity_1e5_m_per_s": 7.63, "resistivity_times_mean_free_path_1e-16_ohm_m2": 13.6, "lowest_plasma_frequency_eV": 4.71, "highest_plasma_frequency_eV": 5.81, "resistivity_times_mean_free_path_along_best_axis_1e-16_ohm_m2": 12.1, "resistivity_times_mean_free_path_along_worst_axis_1e-16_ohm_m2": 18.3}, "ground_state": {"method": "r²SCAN", "program": "dft", "energy_above_hull_meV_per_atom": 138, "magnetic_order": "none"}, "notes_on_the_results": {"notes": ["The plasma frequency is 5.81 eV in the ab plane and 4.71 along c, with a root mean square of 5.47. On their own k-mesh, these sums have 0.45 states per eV and atom at the Fermi level.", "The resistivity times λ is 12.1 × 10⁻¹⁶ Ω m² in the ab plane and 18.3 along c, with a harmonic mean of 13.6."]}, "run_times": {"this_property": ["r²SCAN single point with band energies, 2 runs (6 atoms, 360 k-points): 17 s (bands at 60 k-points) and 17 s (bands at 144 k-points) on 4 vCPUs (Intel Xeon).", "r²SCAN single point with band energies, 5 runs (6 atoms, 360 k-points): from 11 s (bands at 320 k-points) to 14 s (bands at 904 k-points) on 16 vCPUs (Intel Xeon), summing to 61 s.", "BoltzTraP2, band interpolation and Boltzmann transport, 4 runs (6 atoms, 4 bands): from 9 s (60 irreducible k-points) to 13 s (904 irreducible k-points) on 4 vCPUs (Intel Xeon), summing to 44 s.", "Together these used 21 vCPU-minutes."]}}